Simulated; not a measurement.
{"formula": "Fr2KSbI6", "space_group": "Fm-3m", "property": "Mössbauer parameters", "of": {"nucleus": "121Sb"}, "method": {"name": "r²SCAN+rVV10", "program": "dft", "known_error": "In our tests its isomer shifts missed 16 measured ones by 0.5 mm/s on average, and its quadrupole couplings missed 83 measured ones of various elements, three of them Sb's, by 10% in the median."}, "notes": ["The parameters are for atoms at rest. Velocities are for the γ ray of 37.13 keV.", "The isomer shift is against InSb, from the density at the nucleus by a straight line that is fitted to the measured shifts of 16 sites. In our tests that line put InSb itself at +0.47 mm/s, and not at zero. How well it ranks similar crystals hasn't been tested.", "The values leave out spin–orbit coupling.", "The remaining notes are on the crystal's structure and ground state.", "Nearly all the compounds of Fr from which the hull is built are copies of like elements' compounds, so a missing competing phase is likelier than usual.", "The gap of a halide in r²SCAN+rVV10 is typically 25 to 35% too narrow, by our tests.", "With spin–orbit coupling a gap in r²SCAN+rVV10 is usually too narrow, so it needn't be nearer the real one than the gap without."], "values": {"sites": {"Sb": {"isomer_shift_mm_per_s": -8.75, "quadrupole_coupling_mm_per_s": 0}}}, "structure": {"cell": {"a": 12.518}, "sites": [["Fr", "8c", 0.25, 0.25, 0.25], ["K", "4a", 0, 0, 0], ["Sb", "4b", 0.5, 0.5, 0.5], ["I", "24e", 0.2611, 0, 0]], "relaxed_in": "r²SCAN+rVV10", "starting_structure": "a guess, made by putting other elements into another crystal's structure, with its cell estimated from like compounds, by learned potentials and a fit to DFT's volumes"}, "ground_state": {"method": "r²SCAN+rVV10", "program": "dft", "energy_above_hull_meV_per_atom": 59, "magnetic_order": "none"}, "notes_on_the_results": {"notes": ["By Löwdin's projections, Sb's valence shell holds 1.98 s and 2.37 p electrons. These counts move charge from anions to cations, so they compare only between sites with like neighbours, and to about 0.03 electron. In a few test crystals an s electron was worth about −19 mm/s of shift, and a p electron +1."]}, "run_times": {"this_property": ["r²SCAN+rVV10 single point with electric field gradients (10 atoms, 5×5×5 k-mesh): 37 s on 4 vCPUs (Intel Xeon).", "r²SCAN+rVV10 single point (10 atoms, 5×5×5 k-mesh): 41 s on 4 vCPUs (Intel Xeon).", "Together these used 5.2 vCPU-minutes."]}}